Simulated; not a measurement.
{"formula": "HfTi4Bi4", "space_group": "I4/m", "property": "Bader charges", "method": {"name": "r²SCAN, with Bader's analysis of the density", "program": "our DFT code", "known_error": "In our tests on over 100 crystals, our DFT code's and VASP's mean charges of an element differed by 0.01 e in the median, and by about 0.3 e at most, in perchlorates, where our DFT code's match a calculation with all the electrons."}, "notes": ["A Bader charge is not an oxidation state: in a salt it's usually smaller, and in an alloy it also counts how the atoms share the space.", "Our own script averages the atoms' charges, and gives any maximum of the density on a bond between two like atoms of a non-metal or metalloid to those atoms.", "Electrons between the atoms, as in an electride, count as an atom's unless the density has a maximum there.", "The values leave out spin–orbit coupling.", "The remaining notes are on the crystal's structure and ground state.", "r²SCAN can give a metal moments that are too large, or that the real one lacks, and can choose the wrong order."], "values": {"mean_charges_e": {"Hf": 0.65, "Ti": 1.03, "Bi": -1.19}, "mean_basin_volumes_Å3": {"Hf": 19.4, "Ti": 13.7, "Bi": 36.3}}, "structure": {"cell": {"a": 10.719, "c": 3.816}, "sites": [["Hf", "2a", 0, 0, 0], ["Ti", "8h", 0.3118, 0.381, 0], ["Bi", "8h", 0.0614, 0.283, 0]], "relaxed_in": "r²SCAN", "starting_structure": "a calculated one, made by putting other elements into a structure from the Materials Project or the Crystallography Open Database and relaxing it with the learned potential PET-OMat"}, "ground_state": {"method": "r²SCAN", "program": "our DFT code", "energy_above_hull_meV_per_atom": 4, "magnetic_order": "ferromagnetic"}, "run_times": {"this_property": ["Our DFT code, r²SCAN single point with Bader charges (9 atoms, 648 k-points, spin-polarised): 50 s on 16 vCPUs (AMD EPYC)."]}}